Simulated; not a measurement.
{"formula": "YO", "space_group": "P-3m1", "property": "effective masses", "method": {"name": "r²SCAN+rVV10 without spin–orbit coupling or phonons, as the bare bands' conductivity masses, averaged over each edge's carriers at 300 K", "program": "The DFT code and BoltzTraP2 26.3.1", "known_error": "In our tests against HSE06 with spin–orbit coupling, r²SCAN's mean masses were 8% off for the electrons of 12 semiconductors and 13% off for the holes of nine, which were mostly too light."}, "notes": ["A carrier's mass is the harmonic mean over directions.", "The distance to the next band is the least at one k-point, among the states within 0.1 eV of the edge."], "caution": "The crystal's structure or ground state is in some doubt; see the notes after the results.", "values": {"electron_mass_mₑ": 0.68, "electron_masses_by_direction_mₑ": {"in the ab plane": 0.89, "along c": 0.46}, "electron_density_of_states_mass_mₑ": 2.0, "effective_density_of_conduction_states_at_300_K_per_cm3": 7.1e+19, "conduction_bottom_at": "M", "distance_to_the_next_conduction_band_eV": 0.7, "hole_mass_mₑ": 2.0, "hole_masses_by_direction_mₑ": {"in the ab plane": 4.0, "along c": 0.99}, "hole_density_of_states_mass_mₑ": 8.4, "effective_density_of_valence_states_at_300_K_per_cm3": 6.1e+20, "valence_top_at": "L", "distance_to_the_next_valence_band_eV": "over 3"}, "structure": {"cell": {"a": 3.72, "c": 6.246}, "sites": [["Y", "2d", "1/3", "2/3", 0.2323], ["O", "2d", "1/3", "2/3", 0.859]], "relaxed_in": "r²SCAN+rVV10", "starting_structure": "a calculated one from the Alexandria database"}, "ground_state": {"method": "r²SCAN+rVV10", "program": "dft", "energy_above_hull_meV_per_atom": 78, "magnetic_order": "none"}, "notes_on_the_results": {"notes": ["Holes, whose edge lies at L: 4.02 mₑ in the ab plane and 0.99 along c, with a harmonic mean of 1.99. Their density-of-states mass, with all bands and valleys, is 8.39 mₑ. At the edge's own wavevector, the next band lies 4.31 eV lower. Among the states within 0.1 eV of the edge, that vertical distance falls to about 4.04 eV.", "The remaining notes are on the crystal's structure and ground state.", "At its size, the gap in r²SCAN+rVV10 is typically 20 to 40% too narrow, by our tests, and can be under half the real one."]}, "run_times": {"this_property": ["r²SCAN+rVV10 single point with band energies, 6 runs (4 atoms, 375 k-points): from 4 s (bands at 1 k-point) to 7 s (bands at 320 k-points) on 4 vCPUs (AMD EPYC), summing to 35 s.", "BoltzTraP2, band interpolation and Boltzmann transport (4 atoms, 2 bands, 594 irreducible k-points): 11 s on 4 vCPUs (AMD EPYC).", "Together these used 3.1 vCPU-minutes."]}}